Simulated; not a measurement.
{"formula": "Na2LiPSe4", "space_group": "I-4", "property": "spin–orbit splittings at the band edges", "method": {"name": "r²SCAN with spin–orbit coupling", "program": "dft", "known_error": "In our tests on 11 semiconductors with no atom heavier than tellurium, r²SCAN's split-off energies were typically 5% under the measured ones (in Carrier and Wei, arXiv:cond-mat/0403409), while its gaps are usually too narrow, and its spin splittings have had only one test against measurement (Sakano et al., arXiv:1205.3005)."}, "notes": ["The bands, and so the gap, were made self-consistent with spin–orbit coupling, with no atom moved.", "Coordinates of k are in the reciprocal axes of the conventional cell.", "The remaining notes are on the crystal's structure and ground state.", "The gap in r²SCAN+rVV10 is typically 20 to 30% too narrow, by our tests."], "values": {"r²SCAN_gap_without_the_coupling_eV": 1.74, "r²SCAN_gap_with_the_coupling_eV": 1.68, "valence_top_at": "zone-boundary point k = (0, 0, 1)", "conduction_bottom_at": "zone-boundary point k = (0, 0, 1)", "valence_split_off_energy_eV": 0.22, "valence_spin_splitting_meV": 0, "valence_spin_splitting_coefficient_α_eV_Å": 0.06, "conduction_spin_splitting_meV": 0, "conduction_spin_splitting_coefficient_α_eV_Å": "under 0.05"}, "structure": {"cell": {"a": 7.107, "c": 7.682}, "sites": [["Na", "2a", 0, 0, 0], ["Na", "2c", 0, 0.5, 0.25], ["Li", "2b", 0, 0, 0.5], ["P", "2d", 0, 0.5, 0.75], ["Se", "8g", 0.1641, 0.3001, 0.5895]], "relaxed_in": "r²SCAN+rVV10", "starting_structure": "a calculated one from the Alexandria database"}, "ground_state": {"method": "r²SCAN+rVV10", "program": "dft", "energy_above_hull_meV_per_atom": 21, "magnetic_order": "none"}, "notes_on_the_results": {"notes": ["Without the coupling, the valence edge at the zone-boundary point k = (0, 0, 1) has three levels within 174 meV. With it, the second pair of levels there lies 72 meV lower than the first, and the third 305 meV lower. That fits one threefold level which the crystal field has split, with a split-off energy of 216 meV, though the levels' orbitals weren't examined.", "Without the coupling, the conduction edge isn't a threefold level that lies clear of the other bands, so it gets no split-off energy.", "Spins at the valence edge: the band's two branches lie within 1 meV of each other. Near the zone-boundary point k = (0, 0, 1) they part by 2αk, with a linear coefficient α of 0.06 eV Å across [0 0 1] and next to nothing along it. The two branches carry next to no spin.", "Spins at the conduction edge: the band's two branches lie within 1 meV of each other. Near the zone-boundary point k = (0, 0, 1) they have no splitting that is linear in k, or one with a coefficient under 0.05 eV Å. The fit gives about 0.012, which is too small to be resolved here."]}, "run_times": {"this_property": ["r²SCAN single point, 2 runs (8 atoms): 7 s (192 k-points) and 8 s (4×4×4 k-mesh) on 4 vCPUs.", "r²SCAN single point with band energies, 2 runs (8 atoms, 4×4×4 k-mesh): 5 s (bands at 3 k-points) and 8 s (bands at 42 k-points) on 4 vCPUs (AMD EPYC).", "r²SCAN+SOC single point with band energies (8 atoms, 4×4×4 k-mesh, with a search for the band edges over many further k-points): 16 s on 16 vCPUs (AMD EPYC).", "Together these used 6.1 vCPU-minutes."]}}